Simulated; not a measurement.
{"material": "amorphous In₅₀Zn₅₀ oxide", "family": "amorphous oxide semiconductors", "design": {"base": "In", "second": "Zn", "second_percent": 50, "third": null, "third_percent": 0, "fourth": null, "fourth_percent": 0}, "nominal_atomic_percent": {"In": 22.22, "O": 55.56, "Zn": 22.22}, "method": "One cell of this glass, which learned potentials quenched from the melt and DFT then relaxed. One cell's values scatter about the glass's. Springs kept the hot anions from pairing. So fast a quench leaves more disorder than a real glass has, and the composition may really crystallise or unmix. VASP then calculated the cells in r²SCAN+rVV10 at one k-point, without spin. A cell counts as relaxed if no force is over 0.15 eV/Å. A learned potential proposes how the ions follow a strain or a field, and directions in which it slides are pinned. That can leave one cell's modulus a fifth too high. The moduli are Voigt's averages, an upper bound. Neighbours are counted within 1.32 times the cation's usual distance to its three nearest anions, and their means are over the cations. The mean bond length averages each kind of bond's median. The formation energy is from the elements' crystals and molecules, whose runs had their own cutoff and k-meshes, with no correction. The electrons' responses are plain r²SCAN's. ε∞ is from our DFT code, by perturbation theory on a 3×3×3 mesh, with the cells as VASP had relaxed them. The ions' part of κ is VASP's, with Born charges from a finite field at one k-point. The spectrum is VASP's, of independent electrons on a 3×3×3 mesh, with the empty bands raised by HSE06's shift. Tauc's line is fitted where α is 30,000 to 200,000 per cm, and no gap is given where it ends well below the cells' lowest transitions. The index is at 633 nm, from our DFT code's ε∞, with that spectrum's dispersion.", "check_against_measurements": {"summary": "Against measurements on dense films and bulk glasses of oxides and oxynitrides, this method's mean error, and its root-mean-square error in a change, were: density 1% low and 5% (45 cases); Young's modulus 18% low and 21% (29 cases); index 1% high and 3% (34 cases); dielectric constant κ 3% low and 37% (76 cases); Tauc gap 13% low and 23% (31 cases, and 1 with no value). Over amorphous materials of all sorts, they were 1% high and 2% for 50 bond lengths, and 1% high and 13% for 53 coordination numbers. No formation energy or thermal conductivity was compared. Those cases had ε∞ from VASP's finite field at one k-point, so the index and κ with our DFT code's ε∞ haven't been compared with measurements.", "properties": {"density": {"bar": "met", "least_change_taken_as_resolved": "12%"}, "Young's modulus": {"bar": "missed, with an error in a change of 21% (23% among films), against a bar of 11% and 64% for predicting no change", "least_change_taken_as_resolved": "26%"}, "refractive index": {"bar": "missed, with an error in a change of 4.1% among films, against a bar of 3.5% and 19% for predicting no change", "least_change_taken_as_resolved": "7%"}, "dielectric constant κ": {"bar": "missed, with an error in a change of 37% (45% among films), against a bar of 15% and 90% for predicting no change", "least_change_taken_as_resolved": "57%"}, "mean bond length": {"bar": "missed, with an error in a change of 2.7% among films, against a bar of 2% and 22% for predicting no change", "least_change_taken_as_resolved": "4%"}, "mean coordination number": {"bar": "missed, with an error in a change of 13% (15% among films), against a bar of 10% and 69% for predicting no change", "least_change_taken_as_resolved": "17%"}}}, "atoms_in_the_cell": {"In": 22, "O": 55, "Zn": 22}, "density_g_per_cm3": 6.399, "youngs_modulus_gpa": 90.277, "mean_coordination": 4.909, "mean_bond_length_angstrom": 2.087, "formation_energy_ev_per_atom": -1.673, "static_dielectric_constant": 14.098, "refractive_index": 2.212, "bulk_modulus_gpa": 101.379, "shear_modulus_gpa": 33.397, "electronic_dielectric_constant": 4.52, "hse06_gap_between_levels_at_gamma_ev": 2.09, "failures": [], "structure_from_the_learned_potential": {"cubic_cell_side_angstrom": 10.817, "positions_angstrom": {"In": [[10.233, 6.477, 7.231], [7.534, 8.007, 9.083], [6.207, 5.172, 10.551], [1.759, 3.564, 3.782], [6.755, 2.026, 5.623], [1.037, 1.009, 5.375], [10.768, 5.523, 10.269], [9.819, 5.276, 2.227], [0.459, 0.897, 1.27], [8.29, 10.616, 0.382], [3.671, 0.291, 3.516], [4.512, 8.245, 9.157], [3.303, 2.526, 0.381], [3.497, 3.025, 6.355], [2.94, 5.849, 1.666], [2.45, 0.237, 8.983], [0.816, 3.049, 7.887], [6.685, 10.089, 3.7], [5.873, 2.18, 8.934], [6.791, 5.01, 7.315], [3.481, 5.311, 9.281], [6.02, 7.777, 1.417]], "O": [[10.81, 7.276, 9.086], [8.131, 3.494, 6.484], [2.379, 7.759, 2.528], [7.64, 9.283, 1.955], [6.924, 1.29, 10.651], [8.059, 0.778, 4.307], [10.392, 6.953, 1.025], [8.064, 6.406, 2.827], [6.64, 3.916, 1.387], [9.001, 3.758, 3.496], [2.487, 4.344, 7.7], [6.659, 0.909, 7.434], [4.615, 3.722, 10.102], [5.311, 0.295, 4.977], [4.895, 6.329, 2.786], [5.394, 3.265, 7.038], [2.919, 1.98, 4.6], [10.282, 10.732, 6.155], [0.458, 1.778, 3.268], [10.301, 9.821, 1.002], [0.965, 5.377, 3.114], [9.739, 5.948, 5.277], [7.372, 6.882, 0.028], [4.384, 6.633, 0.176], [0.523, 3.145, 5.686], [4.547, 1.27, 1.792], [4.224, 1.079, 9.747], [1.952, 5.081, 10.739], [3.589, 9.826, 7.6], [8.797, 9.64, 9.382], [10.348, 4.647, 8.332], [10.097, 1.815, 8.584], [4.914, 9.309, 2.738], [3.216, 4.751, 5.063], [0.696, 9.92, 8.752], [2.09, 10.551, 2.084], [2.837, 9.143, 10.121], [7.297, 3.789, 9.238], [9.608, 4.167, 0.488], [3.27, 3.757, 2.149], [10.272, 8.519, 3.792], [8.203, 6.651, 7.667], [7.519, 8.701, 5.066], [2.171, 1.54, 7.273], [1.182, 7.332, 6.156], [6.062, 8.727, 7.765], [6.423, 6.008, 5.484], [5.818, 9.2, 10.596], [9.205, 1.46, 1.324], [5.969, 3.437, 4.126], [3.021, 7.048, 8.189], [2.154, 10.081, 4.738], [4.026, 7.65, 5.552], [1.582, 1.657, 10.51], [5.51, 6.021, 8.653]], "Zn": [[9.2, 9.709, 5.071], [8.116, 2.896, 0.461], [5.319, 10.455, 6.991], [2.727, 8.994, 1.108], [3.976, 7.85, 3.688], [5.3, 0.155, 0.323], [9.31, 8.194, 2.056], [9.902, 10.804, 8.05], [5.902, 7.775, 6.129], [8.093, 6.846, 4.718], [1.639, 8.248, 8.629], [7.249, 4.615, 3.13], [10.501, 8.828, 10.219], [0.478, 6.845, 4.372], [5.207, 2.982, 2.415], [2.774, 6.132, 6.393], [9.617, 3.969, 5.336], [8.855, 3.172, 8.332], [4.984, 5.209, 4.422], [1.102, 9.292, 3.244], [2.628, 8.905, 6.189], [9.259, 1.857, 3.249]]}}, "structure_relaxed_by_dft": {"cubic_cell_side_angstrom": 10.793, "positions_angstrom": {"In": [[10.216, 6.462, 7.198], [7.52, 7.981, 9.06], [6.191, 5.15, 10.529], [1.746, 3.552, 3.774], [6.747, 2.02, 5.612], [1.025, 1.003, 5.376], [10.734, 5.511, 10.234], [9.792, 5.281, 2.223], [0.458, 0.909, 1.259], [8.269, 10.596, 0.38], [3.647, 0.299, 3.515], [4.504, 8.236, 9.122], [3.298, 2.51, 0.382], [3.489, 3.01, 6.342], [2.915, 5.837, 1.67], [2.449, 0.219, 8.969], [0.829, 3.022, 7.916], [6.643, 10.074, 3.673], [5.858, 2.166, 8.911], [6.783, 4.999, 7.299], [3.472, 5.302, 9.271], [6.037, 7.727, 1.426]], "O": [[10.774, 7.257, 9.057], [8.115, 3.482, 6.464], [2.364, 7.745, 2.532], [7.608, 9.266, 1.948], [6.903, 1.286, 10.621], [8.025, 0.775, 4.282], [10.371, 6.946, 1.016], [8.019, 6.409, 2.799], [6.62, 3.907, 1.392], [8.981, 3.765, 3.482], [2.489, 4.32, 7.7], [6.661, 0.905, 7.414], [4.604, 3.704, 10.075], [5.289, 0.3, 4.963], [4.892, 6.315, 2.783], [5.386, 3.261, 7.027], [2.906, 1.974, 4.592], [10.228, 10.729, 6.149], [0.452, 1.778, 3.262], [10.273, 9.808, 1.01], [0.975, 5.366, 3.09], [9.723, 5.941, 5.24], [7.382, 6.846, 0.022], [4.375, 6.608, 0.184], [0.532, 3.138, 5.692], [4.546, 1.263, 1.795], [4.217, 1.063, 9.729], [1.936, 5.069, 10.717], [3.583, 9.797, 7.583], [8.777, 9.617, 9.363], [10.329, 4.632, 8.298], [10.072, 1.804, 8.603], [4.866, 9.287, 2.7], [3.195, 4.738, 5.053], [0.694, 9.893, 8.737], [2.099, 10.55, 2.059], [2.841, 9.114, 10.112], [7.28, 3.784, 9.216], [9.591, 4.16, 0.491], [3.261, 3.745, 2.147], [10.245, 8.51, 3.785], [8.192, 6.64, 7.631], [7.475, 8.688, 5.036], [2.171, 1.519, 7.263], [1.18, 7.32, 6.141], [6.059, 8.716, 7.744], [6.416, 5.984, 5.468], [5.817, 9.155, 10.578], [9.187, 1.464, 1.313], [5.955, 3.424, 4.132], [3.017, 7.025, 8.169], [2.13, 10.058, 4.721], [4.02, 7.63, 5.551], [1.569, 1.669, 10.459], [5.506, 6.021, 8.633]], "Zn": [[9.165, 9.703, 5.043], [8.096, 2.893, 0.451], [5.312, 10.428, 6.956], [2.85, 9.002, 1.14], [3.96, 7.826, 3.692], [5.289, 0.135, 0.33], [9.288, 8.19, 2.051], [9.859, 10.772, 8.05], [5.898, 7.754, 6.116], [8.075, 6.838, 4.696], [1.631, 8.216, 8.614], [7.222, 4.613, 3.136], [10.488, 8.8, 10.211], [0.497, 6.84, 4.347], [5.193, 2.979, 2.417], [2.766, 6.108, 6.389], [9.604, 3.958, 5.323], [8.837, 3.162, 8.31], [4.962, 5.199, 4.424], [1.093, 9.281, 3.201], [2.611, 8.886, 6.174], [9.225, 1.861, 3.234]]}}, "run_times": ["r²SCAN response to a field in our DFT code, 4 runs (99 atoms): 29 to 34 s each on one H100."]}